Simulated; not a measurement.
{"formula": "C15H22O", "space_group": "P2_1", "property": "spin–orbit splittings at the band edges", "method": {"name": "r²SCAN with spin–orbit coupling", "program": "dft", "known_error": "In our tests on 11 semiconductors with no atom heavier than tellurium, r²SCAN's split-off energies were typically 5% under the measured ones (in Carrier and Wei, arXiv:cond-mat/0403409), while its gaps are usually too narrow, and its spin splittings have had only one test against measurement (Sakano et al., arXiv:1205.3005)."}, "notes": ["The bands, and so the gap, were made self-consistent with spin–orbit coupling, with no atom moved.", "Coordinates of k are in the reciprocal axes of the conventional cell.", "The remaining notes are on the crystal's structure and ground state.", "In a crystal of molecules, the gap in r²SCAN+rVV10 was typically 35 to 45% narrower than by G₀W₀ in our tests."], "values": {"r²SCAN_gap_without_the_coupling_eV": 3.47, "r²SCAN_gap_with_the_coupling_eV": 3.47, "valence_top_at": "Γ", "conduction_bottom_at": "near k = (0.37, 0, −0.58)", "valence_spin_splitting_meV": 0, "valence_spin_splitting_coefficient_α_eV_Å": "under 0.05", "conduction_spin_splitting_meV": 0}, "structure": {"cell": {"a": 5.714, "b": 9.363, "c": 11.422, "beta": 96.78}, "sites": [["C", "2a", 0.0187, 0, 0.3812], ["C", "2a", 0.1409, 0.9029, 0.6212], ["C", "2a", 0.1616, 0.0031, 0.9291], ["C", "2a", 0.1787, 0.1246, 0.0088], ["C", "2a", 0.2123, 0.0533, 0.4426], ["C", "2a", 0.2322, 0.8712, 0.7499], ["C", "2a", 0.2508, 0.0026, 0.825], ["C", "2a", 0.286, 0.1521, 0.6471], ["C", "2a", 0.2882, 0.0177, 0.5704], ["C", "2a", 0.3195, 0.2682, 0.8463], ["C", "2a", 0.3393, 0.2431, 0.9794], ["C", "2a", 0.3743, 0.1305, 0.779], ["C", "2a", 0.3671, 0.1552, 0.3858], ["C", "2a", 0.3594, 0.5995, 0.2056], ["C", "2a", 0.4678, 0.3965, 0.8192], ["H", "2a", -0.0276, 0.0285, 0.2894], ["H", "2a", 0.0419, 0.4404, 0.3836], ["H", "2a", 0.0973, 0.4272, 0.5799], ["H", "2a", 0.0688, 0.9098, 0.9562], ["H", "2a", 0.1039, 0.1913, 0.6393], ["H", "2a", 0.1217, 0.7921, 0.7873], ["H", "2a", 0.1339, 0.2939, 0.8172], ["H", "2a", 0.1384, 0.8043, 0.5697], ["H", "2a", 0.2987, 0.3403, 0.026], ["H", "2a", 0.2656, 0.6793, 0.2522], ["H", "2a", 0.2876, 0.6015, 0.1128], ["H", "2a", 0.3118, 0.1628, 0.2913], ["H", "2a", 0.3194, 0.4946, 0.2399], ["H", "2a", 0.3596, 0.2624, 0.4237], ["H", "2a", 0.3926, 0.2359, 0.6132], ["H", "2a", 0.4012, 0.4925, 0.8586], ["H", "2a", 0.4085, 0.8238, 0.7528], ["H", "2a", 0.3478, 0.8833, 0.1449], ["H", "2a", 0.4625, 0.416, 0.7249], ["H", "2a", 0.4718, 0.9799, 0.5754], ["H", "2a", 0.4476, 0.6224, 0.5999], ["H", "2a", 0.5208, 0.2134, 0.0134], ["O", "2a", 0.0696, 0.1289, 0.0954]], "relaxed_in": "r²SCAN+rVV10", "starting_structure": "a measured one from the Crystallography Open Database"}, "ground_state": {"method": "r²SCAN+rVV10", "program": "dft", "energy_above_hull_meV_per_atom": 111, "magnetic_order": "none"}, "notes_on_the_results": {"notes": ["Without the coupling, neither edge is a threefold level that lies clear of the other bands, so no split-off energy is given.", "Spins at the valence edge: the band's two branches lie within 1 meV of each other. Near Γ they have no splitting that is linear in k, or one with a coefficient under 0.05 eV Å.", "Spins at the conduction edge: the band's two branches lie within 1 meV of each other. The edge lies 0.151 Å⁻¹ from the zone-boundary point k = (0.5, 0, −0.5), where time reversal makes them meet, and 9.7 meV lower than the band there. That is more than the splitting, so the edge has been moved by something else, and no linear coefficient describes it.", "The remaining notes are on the crystal's structure and ground state.", "Its volume ends 6% smaller than in the measured structure from which it began. The calculation leaves out thermal and zero-point expansion."]}, "run_times": {"this_property": ["r²SCAN single point, 2 runs (76 atoms): 12 s (16 k-points) and 40 s (72 k-points) on 16 vCPUs (Intel Xeon).", "r²SCAN single point with band energies, 2 runs (76 atoms, 16 k-points): 21 s (bands at 16 k-points) and 78 s (bands at 69 k-points) on 16 vCPUs (Intel Xeon).", "r²SCAN+SOC single point with band energies (76 atoms, 16 k-points, with a search for the band edges over many further k-points): 3.6 min on 16 vCPUs (Intel Xeon).", "Together these used 98 vCPU-minutes."]}}